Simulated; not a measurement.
{"formula": "Mg2Pd2Si", "space_group": "C2/c", "property": "plasma frequency and Fermi velocity", "method": {"name": "r²SCAN", "program": "The DFT code and BoltzTraP2 26.3.1", "known_error": "In our tests on 28 metals, its plasma frequencies missed the measured ones by 13% in the median and were mostly too high, most of all in the magnets Fe and FeSn, at 1.7 and 2.6 times the measured."}, "notes": ["BoltzTraP2 interpolated the bands from 897 irreducible k-points. The sums over the Fermi surface are at 300 K, without spin–orbit coupling. The plasma frequency is Drude's, unscreened. All electrons are taken to have one mean free path λ, which isn't calculated. Correlations that make electrons heavier are left out."], "values": {"plasma_frequency_eV": 4.55, "rms_fermi_velocity_1e5_m_per_s": 6.52, "resistivity_times_mean_free_path_1e-16_ohm_m2": 16.5, "lowest_plasma_frequency_eV": 3.4, "highest_plasma_frequency_eV": 5.66, "resistivity_times_mean_free_path_along_best_axis_1e-16_ohm_m2": 11.0, "resistivity_times_mean_free_path_along_worst_axis_1e-16_ohm_m2": 26.5}, "structure": {"cell": {"a": 9.512, "b": 5.349, "c": 6.806, "beta": 104.72}, "sites": [["Mg", "8f", 0.1537, 0.1172, 0.1496], ["Pd", "8f", 0.1237, 0.3742, 0.4898], ["Si", "4e", 0, 0.6815, 0.25]], "relaxed_in": "r²SCAN", "starting_structure": "a calculated one from the Alexandria database"}, "ground_state": {"method": "r²SCAN", "program": "dft", "energy_above_hull_meV_per_atom": 32, "magnetic_order": "none"}, "notes_on_the_results": {"notes": ["The plasma frequency is 5.66 eV at 5° from c, 4.30 along b and 3.40 at 5° from the normal to the bc plane, with a root mean square of 4.55. On their own k-mesh, these sums have 0.31 states per eV and atom at the Fermi level.", "The resistivity times λ is 11.0 × 10⁻¹⁶ Ω m² at 2° from c, 18.6 along b and 26.5 at 2° from the normal to the bc plane, with a harmonic mean of 16.5."]}, "run_times": {"this_property": ["r²SCAN single point with band energies, 5 runs (10 atoms, 288 k-points): from 9 s (bands at 140 k-points) to 17 s (bands at 897 k-points) on 16 vCPUs (AMD EPYC), summing to 68 s.", "BoltzTraP2, band interpolation and Boltzmann transport, 3 runs (10 atoms, 4 bands): from 8 s (140 irreducible k-points) to 9 s (355 irreducible k-points) on 4 vCPUs (AMD EPYC), summing to 25 s.", "Together these used 20 vCPU-minutes."]}}